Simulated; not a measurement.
{"material": "amorphous B₅₄Al₂₈Mg₁₃Si₅ oxynitride with 25% N", "nominal_atomic_percent": {"Al": 12.19, "B": 23.5, "Mg": 5.66, "N": 14.12, "O": 42.36, "Si": 2.18}, "how_its_cells_were_made": "The learned potential PET-MAD-S 1.6 cooled 6 melts of about 100 atoms (starting temperature 3000 to 4100 K) at 84 to 110 K/ps, with its pressure corrected to DFT's, to 45% of their starting temperature, and then to 300 K in a few ps. VASP, in r²SCAN+rVV10 without spin, then relaxed each glass's atoms and volume at 0 K. Springs kept the hot anions from pairing. So fast a quench leaves more disorder than a real glass has, and the composition may really crystallise or unmix.", "cell": "Number 5 of 6. One cell's values scatter about the glass's.", "atoms_in_the_cell": {"Al": 12, "B": 24, "Mg": 6, "N": 14, "O": 43, "Si": 2}, "structure": {"method": "A learned potential's quench, last relaxed in r²SCAN+rVV10 by our DFT code.", "cubic_cell_side_angstrom": 10.162, "positions_angstrom": {"Al": [[9.71, 7.68, 3.22], [4.49, 2.83, 7.57], [2.37, 8.65, 4.62], [9.49, 5.67, 5.24], [3.65, 8.12, 0.07], [7.9, 3.08, 1.13], [6.67, 9.05, 6.5], [3.01, 2.52, 0.84], [4.5, 6.89, 2.57], [4.55, 9.92, 2.57], [7.88, 8.64, 8.88], [0.51, 2.33, 1.8]], "B": [[7.55, 0.24, 0.53], [7.24, 6.5, 2.04], [3.07, 5.5, 0.63], [0.03, 7.02, 8.74], [4.58, 1.24, 9.09], [4.06, 7.82, 6.56], [7.68, 6.57, 7.11], [2.06, 3.68, 3.68], [9.15, 0.52, 7.07], [0.71, 2.11, 7.72], [4.59, 4.17, 2.22], [6.68, 2.31, 9.54], [1.92, 6.96, 7.14], [5.5, 7.21, 8.08], [9.38, 9.49, 2.01], [7.69, 3.75, 3.8], [1.92, 6.25, 3.85], [8.12, 2.13, 5.65], [4.27, 10.16, 7.34], [2.42, 0.31, 0.73], [0.68, 3.48, 5.75], [4.34, 3.53, 4.63], [3.84, 5.54, 7.61], [7.21, 9.5, 3.64]], "Mg": [[8.8, 4.04, 8.11], [9.19, 5.55, 0.82], [0.42, 9.98, 9.7], [6.72, 4.27, 6.06], [2.62, 1.15, 5.2], [5.79, 5.19, 9.86]], "N": [[10.13, 0.94, 8.0], [8.72, 9.38, 3.35], [4.21, 5.4, 1.52], [2.4, 5.63, 7.65], [0.0, 5.65, 9.18], [4.82, 9.05, 6.64], [1.43, 1.3, 0.64], [4.68, 6.58, 7.04], [5.76, 1.91, 8.57], [0.6, 6.65, 4.26], [2.66, 7.83, 6.26], [7.19, 1.58, 0.49], [6.87, 7.62, 7.74], [8.99, 0.98, 5.67]], "O": [[5.0, 7.28, 9.34], [0.31, 8.69, 1.95], [4.5, 4.51, 8.28], [1.02, 9.86, 4.73], [0.79, 3.23, 8.56], [3.63, 0.7, 1.36], [8.63, 6.88, 6.2], [2.9, 7.26, 3.55], [2.61, 6.69, 0.25], [3.84, 1.19, 6.78], [2.41, 4.37, 0.04], [7.4, 5.32, 7.53], [4.36, 8.39, 1.67], [0.8, 3.56, 4.41], [2.31, 9.29, 0.01], [8.05, 4.8, 4.62], [7.37, 3.91, 2.52], [3.13, 2.9, 4.45], [7.86, 2.82, 6.77], [7.22, 3.66, 9.65], [8.93, 10.15, 0.92], [7.2, 6.04, 0.74], [1.97, 3.16, 2.36], [7.53, 2.51, 4.43], [4.92, 3.5, 5.89], [8.6, 6.61, 2.44], [4.35, 10.07, 8.75], [6.32, 10.02, 2.77], [4.58, 3.04, 1.52], [3.52, 9.89, 4.03], [2.48, 5.04, 3.74], [0.79, 7.5, 7.69], [6.91, 9.05, 4.86], [9.45, 8.03, 9.35], [9.58, 3.54, 1.12], [1.25, 2.39, 6.42], [6.94, 9.36, 10.11], [6.23, 6.81, 2.88], [3.53, 2.13, 9.25], [10.1, 4.43, 6.39], [4.94, 4.21, 3.61], [8.08, 9.82, 7.48], [9.96, 1.47, 3.12]], "Si": [[1.42, 4.75, 8.86], [9.76, 0.38, 4.27]]}}, "density": {"method": "The volume that VASP's r²SCAN+rVV10 gave after the learned potential's quench.", "known_error": "It was 4% from the measured density (root mean square) in 45 oxide glasses and dense films.", "g_per_cm3": 2.64}, "thermal_conductivity": {"method": "Calculated by the harmonic theory of Allen and Feldman, in r²SCAN+rVV10 without spin, by our plane-wave PAW DFT code. That relaxed the cell's atoms again at its volume, to 0.003 eV/Å, and found its force constants by perturbation theory, at 500 eV and Γ. They were interpolated to 4×4×4 wavevectors, with the long-ranged forces of the Born charges. A mode's diffusivity sums its couplings to the others by the heat flux, and we gave that sum's delta function a Gaussian's standard deviation of 1.8 meV, which is four spacings of the lower half of the modes. The modes have Bose–Einstein statistics, and the structure is frozen at every temperature. Anharmonicity, the long free paths of sound waves, any electrons' heat and a film's interfaces are left out.", "known_error": "It usually reads low, and it failed its check on films. For about 55 bulk oxide glasses at room temperature, it gave a median 0.8 of the measured value, and 0.65 to 1.1 for eight in ten. About a quarter of those were measured as diffusivities, which we multiplied by our own heat capacities. For 19 oxide and nitride films the median was 0.8 too, but that range was 0.5 to 1.6, and it predicted the changes between one laboratory's films no better than assuming none. In–Zn and In–Ga–Zn oxides read 0.45 to 0.75, and no oxide of Hf or Zr could be checked. Other temperatures are nearly unchecked, and the cold values can be much lower still, as Si₃N₄'s was at 100 K.", "at_300_k_w_per_m_k": 1.01, "along_x_y_and_z_at_300_k_w_per_m_k": [1.07, 1.0, 0.958], "by_temperature_w_per_m_k": {"100 K": 0.46, "150 K": 0.668, "200 K": 0.818, "250 K": 0.928, "300 K": 1.01, "400 K": 1.12, "500 K": 1.19, "600 K": 1.24}}, "dielectric_response": {"method": "Perturbation theory in r²SCAN+rVV10 by our DFT code, on a shifted 2×2×2 mesh, with the ions' part from the harmonic modes at Γ. One soft mode can dominate that part in a cell.", "known_error": "These weren't themselves checked against measurements. In 356 oxide cells both constants were a median 2% above those of a method in VASP, whose static constant erred by about 25% against measured oxides. That one was 1.6 to 1.8 times too high for five of nine films with much La or Zr, and only 0.4 to 0.6 of the four highest measured constants, those of Nb₂O₅, SrTa₂O₆, LaLuO₃ and a bismuth borate.", "electronic_dielectric_constant": 2.9, "static_dielectric_constant": 7.09, "mean_born_charges_e": {"Al": 2.8, "B": 2.1, "Mg": 2.13, "N": -2.0, "O": -1.75, "Si": 3.26}}, "run_times": ["r²SCAN+rVV10 relaxation, perturbation theory with a field and Allen–Feldman sums in our DFT code (101 atoms): 379 s on 16 vCPUs (AMD EPYC)."]}